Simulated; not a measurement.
{"formula": "Li2Hg(HF2)F4", "space_group": "C2/m", "property": "magnetic ordering temperature, exchange couplings and magnons", "method": {"name": "r²SCAN fit to collinear orders' energies, with a classical Monte Carlo", "program": "The DFT code and UppASD 6.0.2", "known_error": "Our tests had too few crystals with such spins to give its error."}, "notes": ["The couplings are from the energies of collinear orders, with the relaxed crystal held. 20 runs were made, in cells of up to 40 atoms. The k-meshes have 40 to 100 points.", "The Curie–Weiss temperature is much rougher than an ordering temperature, and can have the wrong sign where couplings compete.", "A coupling's neighbours are the number of such pairs that an atom of its first site has, on average.", "With the same couplings, quantum spins S would have mean-field and Curie–Weiss temperatures (S + 1)/S times as large as these classical ones.", "The values leave out spin–orbit coupling.", "The remaining notes are on the crystal's structure and ground state.", "r²SCAN can choose the wrong magnetic order, or give one to a crystal that really has none."], "caution": "Some of these results are doubtful; see the notes after them.", "values": {"neel_temperature_K": 44, "mean_field_temperature_K": 103, "curie_weiss_temperature_K": -103, "model_keeps_the_order": true, "magnon_bandwidth_meV": 53, "fastest_magnon_speed_km_per_s": 41, "mean_spins_with_what_they_induce_μB": {"Hg": 1.0}, "chief_couplings": [{"pair": "Hg–Hg", "distance_Å": 6.63, "neighbours": 4, "spins": "opposed", "J_meV": -6.67}]}, "structure": {"cell": {"a": 5.577, "b": 8.569, "c": 4.517, "beta": 95.95}, "sites": [["Li", "4g", 0, 0.3308, 0], ["Hg", "2c", 0, 0, 0.5], ["H", "2d", 0, 0.5, 0.5], ["F", "4i", 0.4019, 0, 0.267], ["F", "8j", 0.1626, 0.1696, 0.7752]], "relaxed_in": "r²SCAN", "starting_structure": "a calculated one from the Alexandria database"}, "ground_state": {"method": "r²SCAN", "program": "dft", "energy_above_hull_meV_per_atom": 4, "magnetic_order": "antiferromagnetic"}, "notes_on_the_results": {"notes": ["No d or f shell in it has a moment of over 0.25 μB, so the model takes the atoms with the largest moments for its spins. Such moments needn't act as rigid spins, so its temperatures may be far off.", "They are fitted to E = −Σ J e·e over pairs of unit vectors, so a positive J favours parallel spins. There are 7 couplings, out to 7.5 Å, which take in those of longer bonds. Of the couplings, 6 are too small to tell from none, and taken as none. The fit misses the energies by 0.13 meV per spin, where those energies span 27 meV per spin.", "All of one atom's couplings add up to: Hg +26.7 meV. In such a sum each counts as positive where it favours this order. In the model, parallel spins lie 27 meV per spin above this order, with the structure held.", "In the model this order is stable against every small turn, so no spiral, canting or other order lies lower.", "In one direction its order has next to no stiffness, since its layers or chains are hardly coupled or since couplings cancel, and a lone layer or chain of such spins never quite orders. So the Monte Carlo's figure is only an estimate: the temperature at which the order spreads across the finite sample that was simulated, or across one of its layers. Whether and where the real crystal orders would depend on its anisotropy and on quantum fluctuations, which are left out.", "The magnons are from linear spin-wave theory without anisotropy. The long waves' speed in the slowest direction couldn't be settled.", "The remaining notes are on the crystal's structure and ground state.", "At its size, the gap in r²SCAN is typically 20 to 40% too narrow, by our tests, and can be under half the real one."]}, "run_times": {"this_property": ["r²SCAN single point, 20 runs (spin-polarised): from 6 s (20 atoms, 80 k-points) to 39 s (40 atoms, 48 k-points) on 16 vCPUs, summing to 5.8 min.", "UppASD, classical Heisenberg Monte Carlo temperature scan with the model's ground state and spin waves (2 spins and 4 couplings per cell, supercells of some thousands of spins): 21 s on 16 vCPUs (Intel Xeon).", "Together these used 98 vCPU-minutes."]}}